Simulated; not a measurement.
{"formula": "BaBi2Mo4O16", "space_group": "C2/c", "property": "dielectric response", "method": {"name": "r²SCAN perturbation theory, at 0 K", "program": "dft", "known_error": "In our tests of r²SCAN on salts of Pb or Bi, without spin–orbit coupling, the static permittivity was typically 17% from the measured one and up to 68% (12 crystals), and no electronic permittivity under 10 was compared with a measurement."}, "notes": ["The indices and the reflectance, at normal incidence, hold well below the gap and above the vibrations, and the polarisability is by Clausius and Mossotti's relation. A single permittivity is a mean over directions, and the single index and the reflectance follow from the mean electronic permittivity. The principal indices are listed lowest first, and the birefringence is their spread.", "Tensors have x along a and y in the plane of a and b, and a Born tensor is that of the atom at its site's listed position, with a row for each direction of the field. An element's sites are numbered in the structure's order.", "The listed frequencies are harmonic, at Γ and transverse, with each degenerate set given once. Stability away from Γ wasn't calculated.", "The remaining notes are on the crystal's structure and ground state.", "With spin–orbit coupling a gap in r²SCAN is usually too narrow, so it needn't be nearer the real one than the gap without."], "caution": "The crystal's structure or ground state is in some doubt; see the notes after the results.", "values": {"static_permittivity": 25.6, "electronic_permittivity": 4.47, "ionic_permittivity": 21.1, "refractive_index": 2.11, "principal_refractive_indices": [2.031, 2.135, 2.173], "birefringence": 0.142, "reflectance_below_the_gap": 0.128, "electronic_polarisability_Å3_per_formula_unit": 42.8, "static_permittivity_tensor": [[26.0, 0, 0.3], [0, 34.6, 0], [0.3, 0, 16.1]], "electronic_permittivity_tensor": [[4.71, 0, 0.09], [0, 4.56, 0], [0.09, 0, 4.14]], "born_charges_e": [{"site": "Ba", "mean": 3.4, "tensor": [[2.68, 0, -0.07], [0, 3.63, 0], [0.22, 0, 3.87]]}, {"site": "Bi", "mean": 5.26, "tensor": [[6.06, 0.11, 0.05], [-0.34, 5.71, 0.18], [0.14, -0.12, 4.0]]}, {"site": "Mo1", "mean": 4.76, "tensor": [[4.73, 0.63, -0.3], [-0.3, 4.4, 0.08], [0.06, -0.01, 5.15]]}, {"site": "Mo2", "mean": 4.77, "tensor": [[5.2, -0.27, 0.83], [-0.39, 5.23, -0.07], [0.04, -0.1, 3.88]]}, {"site": "O1", "mean": -1.43, "tensor": [[-1.25, 0.16, 0.84], [0.2, -0.85, -0.36], [0.91, -0.14, -2.18]]}, {"site": "O2", "mean": -1.68, "tensor": [[-1.07, 0.74, -0.04], [0.78, -2.75, -0.52], [0.15, -0.59, -1.21]]}, {"site": "O3", "mean": -2.44, "tensor": [[-2.12, 0.66, 0.83], [0.73, -3.7, -0.93], [0.63, -0.59, -1.49]]}, {"site": "O4", "mean": -2.4, "tensor": [[-2.72, -0.51, 1.57], [-0.51, -1.61, -0.2], [1.22, -0.26, -2.87]]}, {"site": "O5", "mean": -1.77, "tensor": [[-1.5, -0.68, -0.88], [-0.71, -1.19, -0.6], [-1.07, -0.95, -2.62]]}, {"site": "O6", "mean": -2.25, "tensor": [[-2.98, -1.32, -1.32], [-1.1, -1.83, -0.37], [-1.11, -0.58, -1.94]]}, {"site": "O7", "mean": -2.29, "tensor": [[-3.07, -0.81, -1.63], [-0.79, -2.15, -0.42], [-1.06, -0.11, -1.66]]}, {"site": "O8", "mean": -2.24, "tensor": [[-2.63, 1.75, 0.08], [1.82, -3.09, -0.28], [-0.03, -0.04, -0.99]]}], "infrared_active_frequencies_cm-1": [27, 28, 41, 56, 57, 66, 80, 83, 87, 93, 101, 107, 109, 119, 124, 129, 131, 133, 139, 140, 144, 166, 179, 195, 200, 210, 225, 233, 240, 258, 260, 279, 285, 285, 287, 298, 308, 325, 334, 349, 364, 364, 367, 373, 385, 387, 402, 408, 430, 433, 670, 677, 686, 687, 736, 746, 748, 779, 815, 847, 897, 904, 942, 943, 945, 972], "permittivity_that_each_adds": [0.02, 0.0, 0.58, 5.0, 0.42, 0.53, 1.2, 1.88, 3.41, 0.26, 1.5, 0.62, 0.75, 0.13, 0.49, 0.28, 0.55, 0.03, 0.03, 0.13, 0.05, 0.15, 0.02, 0.01, 0.01, 0.04, 0.01, 0.06, 0.0, 0.11, 0.12, 0.15, 0.09, 0.09, 0.25, 0.01, 0.14, 0.0, 0.07, 0.1, 0.01, 0.03, 0.02, 0.01, 0.09, 0.07, 0.0, 0.03, 0.0, 0.0, 0.44, 0.11, 0.05, 0.23, 0.31, 0.06, 0.0, 0.12, 0.07, 0.01, 0.04, 0.05, 0.05, 0.0, 0.02, 0.0], "other_optical_frequencies_cm-1": [45, 46, 54, 60, 61, 65, 74, 81, 82, 93, 94, 104, 107, 109, 114, 117, 121, 122, 127, 143, 146, 148, 160, 176, 178, 184, 208, 210, 216, 218, 219, 231, 242, 255, 275, 293, 293, 306, 314, 314, 335, 337, 355, 356, 366, 368, 376, 388, 390, 392, 393, 400, 403, 668, 669, 689, 690, 718, 720, 776, 781, 846, 848, 897, 904, 944, 946, 972, 975], "highest_polar_longitudinal_frequency_cm-1": 975}, "structure": {"cell": {"a": 5.324, "b": 12.87, "c": 19.54, "beta": 91.58}, "sites": [["Ba", "4e", 0, 0.0291, 0.25], ["Bi", "8f", 0.0023, 0.1489, 0.4615], ["Mo", "8f", 0.003, 0.2609, 0.8483], ["Mo", "8f", 0.0185, 0.4415, 0.0915], ["O", "8f", 0.1173, 0.4178, 0.3317], ["O", "8f", 0.1197, 0.1419, 0.8232], ["O", "8f", 0.1501, 0.3279, 0.049], ["O", "8f", 0.1645, 0.246, 0.5715], ["O", "8f", 0.2082, 0.307, 0.713], ["O", "8f", 0.2366, 0.149, 0.1368], ["O", "8f", 0.2351, 0.4856, 0.4641], ["O", "8f", 0.2455, 0.4578, 0.6063]], "relaxed_in": "r²SCAN", "starting_structure": "a calculated one from the Materials Project"}, "ground_state": {"method": "r²SCAN", "program": "dft", "energy_above_hull_meV_per_atom": 0, "magnetic_order": "none"}, "notes_on_the_results": {"notes": ["Of the 21.1 that the ions add to the mean permittivity, 5.00 comes from the vibration at 56 cm⁻¹ (kinetic energy 52% Bi, 21% Mo, 14% O and 14% Ba), 3.41 from that at 87 cm⁻¹ (35% O, 32% Mo and 30% Bi) and 1.88 from that at 83 cm⁻¹ (53% Mo, 24% O and 14% Bi). The lowest vibration that adds 0.1 or more is at 41 cm⁻¹ (43% Bi, 33% Mo and 21% O), and adds 0.58. The polar vibrations' mean frequency, weighted by what each adds and taken over inverse squares, is 77 cm⁻¹.", "The lowest optical vibration's kinetic energy is 46% Bi, 33% Mo and 21% O, and the highest one's 86% O and 14% Mo.", "The structure's symmetry forbids piezoelectricity.", "The remaining notes are on the crystal's structure and ground state.", "The ground state's band edges weren't searched for again with spin–orbit coupling, so its gap with that may be too wide.", "Without spin–orbit coupling, a wide gap in r²SCAN of an oxide of Bi is typically within about 10% of the measured edge of absorption."]}, "run_times": {"this_property": ["r²SCAN DFPT Γ-point phonons, permittivity and Born charges with their ground state (46 atoms, 24 k-points, further k-points of its own for the field's response): 4.2 min on 16 vCPUs (AMD EPYC)."]}}